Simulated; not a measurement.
{"formula": "LiNd2Si2", "space_group": "P4/mbm", "property": "Bader charges", "method": {"name": "r²SCAN, with Bader's analysis of the density", "program": "our DFT code", "known_error": "In our tests on ten compounds of lanthanides with 4f in the core, our DFT code's charge on the lanthanide was 0.03 to 0.08 e higher than VASP's, and no other element's differed by more."}, "notes": ["A Bader charge is not an oxidation state: in a salt it's usually smaller, and in an alloy it also counts how the atoms share the space.", "Our own script averages the atoms' charges, and gives any maximum of the density on a bond between two like atoms of a non-metal or metalloid to those atoms.", "Electrons between the atoms, as in an electride, count as an atom's unless the density has a maximum there.", "The remaining notes are on the crystal's structure and ground state.", "Nd is calculated as trivalent, with its 4f electrons held in the core, so their moment and levels are left out. Its PAW file is pslibrary's, regenerated with an added f projector that was set by agreement with VASP."], "values": {"mean_charges_e": {"Li": 0.85, "Nd": 1.23, "Si": -1.65}, "mean_basin_volumes_Å3": {"Li": 4.2, "Nd": 25.2, "Si": 32.3}}, "structure": {"cell": {"a": 7.501, "c": 4.251}, "sites": [["Li", "2a", 0, 0, 0], ["Nd", "4h", 0.1805, 0.6805, 0.5], ["Si", "4g", 0.3868, 0.8868, 0]], "relaxed_in": "r²SCAN", "starting_structure": "a calculated one from the Materials Project"}, "ground_state": {"method": "r²SCAN", "program": "our DFT code", "energy_above_hull_meV_per_atom": 40, "magnetic_order_without_4f_moments": "ferromagnetic", "kind_of_order_is_decided_in_this_method": false}, "notes_on_the_results": {"notes": ["The remaining notes are on the crystal's structure and ground state.", "The magnetic order is undecided, since no order with opposed spins was tried. DFT often gives a metal weak moments, outside its 4f shells, that the real one lacks, so this one's may not be real."]}, "run_times": {"this_property": ["Our DFT code, r²SCAN single point with Bader charges, 2 runs (10 atoms, 384 k-points, spin-polarised): 21 to 24 s each on 16 vCPUs (AMD EPYC)."]}}